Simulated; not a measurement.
{"formula": "Ti2Ni2Zn3", "space_group": "R-3m", "property": "orbital make-up of the electronic states", "method": {"name": "r²SCAN, with Löwdin's projections of the states", "program": "our DFT code", "known_error": "In our tests on 61 crystals, our DFT code and VASP agreed within 0.05 eV on a centre and 1 point on a share nine times in ten, but another choice of orbitals often changes a share by 10 to 60% of itself, and typically moves a centre by 0.1 eV, or by 0.3 for an early metal's d and 0.7 for a metal's p."}, "notes": ["Our DFT code projects the states on free atoms' orbitals, made orthogonal by Löwdin's method, and our own script averages over energy, so counts and shares are approximate.", "A shell's centre is the mean energy of the middle 80% of its filled states, over all its element's atoms, and its marks are the means around their 10% and 90% points. Its count includes its share of the bonds, so a formally empty shell has one too.", "In our tests against measurement (in arXiv:1505.05245 and arXiv:2007.11150), r²SCAN put the d states of Zn and Cd 1.6 to 3.2 eV too high.", "Energies are from the Fermi level, and states are counted down to −12 eV, or −17 for Ti 3d and Zn 3d. A shell may have gaps between its marks, so its centre is a mean and needn't be a level. Weight in a distant band can pull a mark far out, and the centre too.", "Densities of states are of both spins, and are converged to about 5%, except beside narrow peaks and in dips. Those at the Fermi level are averaged over about 0.1 eV, so beside a steep edge they take in its tail.", "The rest of the states lies in shells that aren't named, such as most elements' outer s, or in no orbital, as between the atoms. Most metals' empty p shells aren't projected on, so their neighbours' counts and shares take in part of that weight."], "values": {"filled_shells": {"Ti 3d": {"electrons_per_atom": 3.2, "centre_eV": -2.06, "lower_mark_eV": -4.9, "upper_mark_eV": -0.4}, "Ni 3d": {"electrons_per_atom": 8.9, "centre_eV": -2.56, "lower_mark_eV": -3.5, "upper_mark_eV": -1.6}, "Zn 3d": {"electrons_per_atom": 9.9, "centre_eV": -7.58, "lower_mark_eV": -8.0, "upper_mark_eV": -7.1}}, "states_at_the_fermi_level_per_eV_per_atom": 0.34, "mean_states_per_eV_per_atom_in_ranges_from_the_fermi_level": {"−1.5 to 0 eV": 0.56, "−0.3 to 0 eV": 0.42, "0 to 0.3 eV": 0.44, "0 to 1.5 eV": 0.74}, "shares_at_the_fermi_level_percent": {"Ti 3d": 60, "Ni 3d": 13, "Zn 3d": 1, "the rest": 25}, "states_at_the_fermi_level_per_eV_per_atom_of_its_element": {"Ti 3d": 0.72, "Ni 3d": 0.16, "Zn 3d": 0.011}}, "structure": {"cell": {"a": 4.227, "c": 18.669}, "sites": [["Ti", "6c", 0, 0, 0.3951], ["Ni", "6c", 0, 0, 0.2632], ["Zn", "3a", 0, 0, 0], ["Zn", "6c", 0, 0, 0.1357]], "relaxed_in": "r²SCAN", "starting_structure": "a calculated one from the Alexandria database"}, "ground_state": {"method": "r²SCAN", "program": "our DFT code", "energy_above_hull_meV_per_atom": 54, "magnetic_order": "none"}, "notes_on_the_results": {"notes": ["Within 1.5 eV of the Fermi level the density of states, per eV and atom and averaged over about 0.1 eV, is highest (1.71) at the upper end of that range. Within 1.5 eV of the Fermi level it is lowest (0.33) at −0.05 eV."]}, "run_times": {"this_property": ["Our DFT code, r²SCAN single point with density of states (7 atoms, 10×10×10 k-mesh, 18×18×18 k-mesh for the density of states): 19 s on 16 vCPUs (AMD EPYC)."]}}